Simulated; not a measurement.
{"formula": "PbSe2", "space_group": "I4/mcm", "property": "point defect", "of": {"defect": "Se vacancy"}, "method": {"name": "r²SCAN+rVV10 supercell at one k-point, searched from several starting structures in PBEsol, corrected for its size, and set against HSE06's band edges", "program": "VASP 6.6.1, with our DFT code for the band edges and the permittivity, and pydefect 0.10.1 for the correction", "known_error": "Seven anion vacancies' levels were 0.6 eV from measured ones on average; formation energies were 0.5 eV off for Schottky and Frenkel pairs, nearly all in halides, and a like calculation of neutral oxygen vacancies was 0.8 eV off; those tests had no host whose gap r²SCAN closes."}, "caution": "Some of these results are doubtful; see the notes after them.", "values": {"stable_charges": null, "transition_levels": null, "formation_energy_with_fermi_level_at_valence_band_top_eV": null, "formation_energy_with_fermi_level_in_mid_gap_eV": null}, "structure": {"cell": {"a": 6.445, "c": 7.728}, "sites": [["Pb", "4a", 0, 0, 0.25], ["Se", "8h", 0.1303, 0.6303, 0]], "relaxed_in": "r²SCAN+rVV10", "starting_structure": "a calculated one from the Materials Project"}, "ground_state": {"method": "r²SCAN+rVV10", "program": "our DFT code", "energy_above_hull_meV_per_atom": 30, "magnetic_order": "none"}, "notes_on_the_results": {"notes": ["Charges from +4 to 0 were calculated, in a supercell of 48 atoms whose images lie 11.9 Å apart. There, at one mean-value k-point, away from Γ, VASP relaxed five defect structures with PBEsol, and then, with r²SCAN+rVV10, the best at each charge that the defect held. A relaxation stops, often at its first step in the second functional, once it is predicted to gain under 4 meV more in the first or 8 meV in the second, and that gain is counted. One that runs out of steps may have up to 50 meV left. The size correction (after Kumagai and Oba) uses a static permittivity of 64 to 81 by axis, from our DFT code's perturbation theory with r²SCAN. That functional gives this crystal next to no gap, so the permittivity is a rough one, from a coarse k-mesh that avoids the points of high symmetry.", "The band edges are HSE06's, by our DFT code, 0.1 eV apart. Aligned by the mean electrostatic potential, HSE06's valence-band top lies 0.12 eV below r²SCAN+rVV10's, and its conduction-band bottom 0.09 eV above r²SCAN+rVV10's, whose bands overlap by 0.08 eV with the supercell's settings. Since its bands meet or nearly do, r²SCAN+rVV10's edges needn't be the same states as HSE06's, so whatever rests on them is rough. Spin–orbit coupling is left out, and may narrow that gap by up to about 1 eV. Unless it is said below, a deep level stays put while those edges move, so its depth changes by that edge's shift.", "The defect's levels aren't settled, since the perfect crystal itself gains by the distortion that the defect sets off.", "What follows is what came out all the same, and none of it is settled. Started from the distortion around one of the defect's states, the perfect supercell falls by 0.11 eV in PBEsol, and each state's energy may hold a gain of that kind. The states that are counted give no level in the gap.", "At a charge of 0, its nearest Se (at first 2.37 Å away) moves about 0.4 Å inwards.", "Formation energy, not settled: 0.58 eV with the Fermi level in mid-gap (0.58 eV at the valence-band top and 0.58 eV at the conduction-band bottom), under the conditions of growth that favour the defect most, with a chemical potential, counted from the element at 0 K, of 0.00 eV for Se, in equilibrium with solid PbSe from the Materials Project. These energies put the crystal 30 meV per atom above its competing phases of other formulas, so it is taken as level with them, which narrows the chemical potentials' range or fixes them.", "No run was made at a negative charge, since the search stops where PBEsol shows no level of the defect's own for more electrons, so such a state isn't ruled out.", "The remaining notes are on the crystal's structure and ground state.", "The ground state's bands, in r²SCAN+rVV10, touch or overlap only slightly, and that functional can close a real gap."]}, "run_times": {"this_property": ["Our DFT code, r²SCAN single point, 3 runs (6 atoms): from 5 s (75 k-points) to 10 s (576 k-points) on 4 vCPUs (AMD EPYC), summing to 21 s.", "Our DFT code, r²SCAN single point with band energies, 4 runs (6 atoms): from 6 s (5×5×5 k-mesh, bands at 4 k-points) to 11 s (128 k-points, bands at 95 k-points) on 4 vCPUs (AMD EPYC), summing to 33 s.", "Our DFT code, r²SCAN single point with band energies (6 atoms, 128 k-points, bands at 427 k-points): 12 s on 16 vCPUs (AMD EPYC).", "Our DFT code, HSE06 single point with band energies, 3 runs (6 atoms, 5×5×5 k-mesh): from 51 s (bands at 4 k-points) to 75 s (bands at 6 k-points) on 16 vCPUs (AMD EPYC), summing to 3.2 min.", "Our DFT code, r²SCAN DFPT permittivity and Born charges with their ground state (6 atoms, 75 k-points): 4.2 min on 4 vCPUs (AMD EPYC).", "Our DFT code, r²SCAN DFPT Γ-point phonons with their ground state (6 atoms, 75 k-points): 8.2 min on 4 vCPUs (AMD EPYC).", "pydefect, finite-size charge corrections, 4 runs: 2 s each on 4 vCPUs (AMD EPYC), summing to 8 s.", "Its runs, timed or not, include those on the perfect crystal, and any on an element, but not those behind its hull of competing phases."]}}